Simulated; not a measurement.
{"formula": "Zr2Ni2Ge", "space_group": "C2/c", "property": "Bader charges", "method": {"name": "r²SCAN, with Bader's analysis of the density", "program": "our DFT code", "known_error": "In our tests on over 100 crystals, our DFT code's and VASP's mean charges of an element differed by 0.01 e in the median, and by about 0.3 e at most, in perchlorates, where our DFT code's match a calculation with all the electrons."}, "notes": ["A Bader charge is not an oxidation state: in a salt it's usually smaller, and in an alloy it also counts how the atoms share the space.", "Our own script averages the atoms' charges, and gives any maximum of the density on a bond between two like atoms of a non-metal or metalloid to those atoms.", "Electrons between the atoms, as in an electride, count as an atom's unless the density has a maximum there."], "values": {"mean_charges_e": {"Zr": 1.46, "Ni": -1.04, "Ge": -0.84}, "mean_basin_volumes_Å3": {"Zr": 14.6, "Ni": 15.7, "Ge": 18.4}}, "structure": {"cell": {"a": 8.91, "b": 5.157, "c": 7.079, "beta": 103.78}, "sites": [["Zr", "8f", 0.1495, 0.1315, 0.147], ["Ni", "8f", 0.1346, 0.3728, 0.4985], ["Ge", "4e", 0, 0.6734, 0.25]], "relaxed_in": "r²SCAN", "starting_structure": "a calculated one from the Alexandria database"}, "ground_state": {"method": "r²SCAN", "program": "our DFT code", "energy_above_hull_meV_per_atom": 89, "magnetic_order": "none"}, "run_times": {"this_property": ["Our DFT code, r²SCAN single point with Bader charges (10 atoms, 576 k-points): 23 s on 16 vCPUs (AMD EPYC)."]}}